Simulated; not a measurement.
{"property": "binding energies and charge levels of a defect pair", "host": "α-quartz SiO₂", "formula": "SiO2", "space_group": "P3_221", "defect": "Mg on a site of Si next to an interstitial Na", "symbol": "Mg_Si–Na_i", "method": "The defects' values and the gaps are calculated by DFT, and not measured. The main ones are the hybrid HSE06's, with PBE0's and r²SCAN's beside them where those were obtained. The program is the DFT code, a plane-wave PAW code, at 420 eV, with one mean-value k-point in each supercell. In every functional the cell is held at r²SCAN's lattice, and the host's sites and the distances between them are r²SCAN's. At each charge r²SCAN relaxed many starts in the small cell (sites, bonds made or broken, spins and random moves), and the best of those in the main cell. HSE06 then relaxed the best few at the charges that might be stable, with further starts where a carrier might settle on one atom. PBE0, whose gap is wider, relaxed HSE06's lowest states again. Charged cells have Kumagai and Oba's correction (Phys. Rev. B 89, 195205), by our own code, with the static permittivity. Band edges are the perfect crystal's in the same functional, a hybrid's from a coarse mesh plus r²SCAN's change to a fine one, and they aren't shifted to the measured gap. As a check of the size, r²SCAN's lowest structures were relaxed again in the large cell. There is no spin–orbit coupling, dispersion term or vibrational energy. Each run's spin is collinear and fixed. Open shells with no net spin were tried only on dangling bonds in a covalent crystal, or where some moments had turned over by themselves. Holes on separate anions were mostly tried only with parallel spins, so their net spin is undecided.", "known_error": "Against 60 measured levels of pairs, most of them in Si and none a deep one in an oxide, this method's HSE06 missed by 0.09 eV on average and by at most 0.42, so close levels or spins may be in the wrong order, and 14 of the 60 came out metastable or at or beyond a band's edge. Against 18 measured binding energies HSE06 missed by 0.21 eV on average and by at most 0.74, nearly always binding too strongly. Other functionals' values weren't checked against measurements. Levels in wide-gap oxides and nitrides are probably less sure, since they move with the share of exact exchange. The large cell moved about 95% of r²SCAN's levels and bindings by 0.09 eV or less, though it tends to move a layered host's further. Searching 61 defects again, with three times the random moves, found a lower state in HSE06 for 5 of them, by 0.2 to 0.5 eV, and at 7 of 183 stable charges.", "definitions": "The two parts are nearest neighbours of their kinds of site, and an interstitial lies beside its partner or on an atom beside it. A binding energy is the separate parts' energy less the pair's, so it's positive where they attract. At a fixed charge the parts share it in the cheapest way that their counted states allow, which may leave a hole (h⁺) or an electron (e⁻) to the crystal. At a given Fermi level each has its own stable charge, and electrons come and go at that level. A neutral defect is the lowest of its neutral state and its charged ones with their carriers given to the crystal, at the band's edge or self-trapped. Each charge has the lowest sites, shape and spin that were found for it, so a level may join states on unlike sites. Levels are thermodynamic. Stable charges, structures and unlabelled values are HSE06's. A level at or just beyond an edge is of a localised state, and may lie inside the real gap, above all where HSE06's is too narrow. Another functional's values are for the same charges, from its own valence band, and may lie outside its own gap. They're left out where no such state was obtained in it, or its lowest isn't counted. A state isn't counted if a carrier has over 30% of its weight spread on the far half of the atoms, so shallow, hydrogen-like levels are missing, and such a donor or acceptor shows as charged across the gap. Nor is one in which the host breaks down at an extreme charge, by joining its anions with more holes than the parts bring or by further atoms leaving their sites, though most that have a milder charge's shape do count, as do most pairs with v_O at +2. Such states weren't searched in full. A state's energy is its cell's less the perfect cell's, with its electrons exchanged at the valence band's top and no reservoir for its atoms. Its nearest atoms are in Å from its middle. An atom's moment is the spin in its share of the cell, which can be a neighbour's dangling bond's. A small v is a vacancy.", "notes_with_values_in_HSE06_unless_they_name_another_method": ["Some of these results are doubtful; see the notes after them."], "band_gap_eV": {"HSE06": 7.78, "PBE0": 8.55, "r2SCAN": 6.6}, "binding_energies": {"at_fixed_charge": [{"reaction": "Mg_Si(+1) + Na_i(+1) → Mg_Si–Na_i(+2)", "binding_eV": {"HSE06": 0.43, "r2SCAN": 0.45, "r2SCAN_in_the_large_cell": 0.66}}, {"reaction": "Mg_Si(0) + Na_i(+1) → Mg_Si–Na_i(+1)", "binding_eV": {"HSE06": 1.23, "PBE0": 1.24, "r2SCAN": 0.86, "r2SCAN_in_the_large_cell": 1.02}}, {"reaction": "Mg_Si(-1) + Na_i(+1) → Mg_Si–Na_i(0)", "binding_eV": {"HSE06": 1.59, "PBE0": 1.59, "r2SCAN": 1.43, "r2SCAN_in_the_large_cell": 1.38}}, {"reaction": "Mg_Si(-2) + Na_i(+1) → Mg_Si–Na_i(-1)", "binding_eV": {"HSE06": 2.41, "PBE0": 2.41, "r2SCAN": 2.39, "r2SCAN_in_the_large_cell": 2.44}}], "by_fermi_level_in_HSE06": [{"fermi_level": "the valence band's top", "reaction": "Mg_Si(+1) + Na_i(+1) → Mg_Si–Na_i(+2)", "doubt": "Undecided, since in HSE06 it would move by -1.6 eV with the rearranged states that aren't counted.", "binding_eV": {"HSE06": 0.43}}, {"fermi_level": "mid-gap", "reaction": "Mg_Si(-2) + Na_i(+1) → Mg_Si–Na_i(-1)", "binding_eV": {"HSE06": 2.41}}, {"fermi_level": "the conduction band's bottom", "reaction": "Mg_Si(-2) + Na_i(-1) → Mg_Si–Na_i(-1) + 2 e⁻", "binding_eV": {"HSE06": 0.4}}], "between_neutral_defects_in_HSE06": {"binding_eV": {"HSE06": 6.85}, "with_their_carriers_in_the_crystal": []}}, "stable_charges_in_HSE06": [2, 1, 0, -1], "charge_transition_levels": [{"transition": "(+2/+1)", "above_valence_band_eV": {"HSE06": 0.36, "PBE0": 0.75, "r2SCAN": -0.25, "r2SCAN_in_the_large_cell": -0.21}, "below_conduction_band_in_HSE06_eV": 7.42}, {"transition": "(+1/0)", "above_valence_band_eV": {"HSE06": 1.78, "PBE0": 2.18, "r2SCAN": 0.62, "r2SCAN_in_the_large_cell": 0.83}, "below_conduction_band_in_HSE06_eV": 6.0}, {"transition": "(0/-1)", "above_valence_band_eV": {"HSE06": 2.21, "PBE0": 2.59, "r2SCAN": 1.49, "r2SCAN_in_the_large_cell": 1.38}, "below_conduction_band_in_HSE06_eV": 5.58}], "levels_at_or_just_beyond_an_edge_in_HSE06": [{"transition": "(-1/-3)", "above_valence_band_eV": {"HSE06": 8.13, "r2SCAN": 7.25}, "below_conduction_band_in_HSE06_eV": -0.35}], "parts_alone": {"Mg_Si": {"stable_charges_in_HSE06": [1, 0, -1, -2], "charge_transition_levels": [{"transition": "(+1/0)", "above_valence_band_eV": {"HSE06": 1.17, "r2SCAN": 0.16, "r2SCAN_in_the_large_cell": 0.15}, "below_conduction_band_in_HSE06_eV": 6.62}, {"transition": "(0/-1)", "above_valence_band_eV": {"HSE06": 2.14, "PBE0": 2.54, "r2SCAN": 1.19, "r2SCAN_in_the_large_cell": 1.19}, "below_conduction_band_in_HSE06_eV": 5.65}, {"transition": "(-1/-2)", "above_valence_band_eV": {"HSE06": 3.03, "PBE0": 3.41, "r2SCAN": 2.46, "r2SCAN_in_the_large_cell": 2.44}, "below_conduction_band_in_HSE06_eV": 4.76}]}, "Na_i": {"stable_charges_in_HSE06": [1, -1], "charge_transition_levels": [{"transition": "(+1/-1)", "above_valence_band_eV": {"HSE06": 6.78, "PBE0": 7.18, "r2SCAN": 5.89, "r2SCAN_in_the_large_cell": 5.88}, "below_conduction_band_in_HSE06_eV": 1.0}], "levels_of_metastable_charges_between": [{"transition": "(+1/0)", "above_valence_band_eV": {"HSE06": 7.39, "r2SCAN": 6.42}, "below_conduction_band_in_HSE06_eV": 0.39}, {"transition": "(0/-1)", "above_valence_band_eV": {"HSE06": 6.17, "r2SCAN": 5.37}, "below_conduction_band_in_HSE06_eV": 1.62}]}}, "states": [{"method": "HSE06", "charge": 3, "stable_for_fermi_levels_eV": null, "net_spin_μB": 2, "structure": "One Mg lies between the sites, with 6 O at 2.06 to 2.34 Å. One Na lies between the sites, with 6 O at 2.23 to 2.65 Å. A 4-fold site of Si is empty, 1.87 Å from the Mg and 2.23 Å from the Na. Those two atoms are 3.98 Å apart. Of the host's other atoms, these have drawn together: O–O from 2.65 to 1.44 Å. Its largest moments, in μB, are 0.89 on O and 0.88 on O.", "energy_eV": {"HSE06": -2772.05}, "of_which_Kumagai_Oba_correction_eV": 3.366}, {"method": "HSE06", "charge": 2, "stable_for_fermi_levels_eV": [0.0, 0.36], "net_spin_μB": 1, "structure": "One Mg lies between the sites, with 6 O at 1.94 to 2.53 Å. One Na lies between the sites, with 6 O at 2.24 to 2.78 Å. A 4-fold site of Si is empty, 1.72 Å from the Mg and 1.98 Å from the Na. Those two atoms are 3.53 Å apart. Of the host's other atoms, these have drawn together: O–O from 2.65 to 1.44 Å. Its largest moments, in μB, are 0.65 on O and 0.28 on O.", "energy_eV": {"HSE06": -2772.898}, "of_which_Kumagai_Oba_correction_eV": 1.538, "nearest_atoms": ["Mg 0.73 1.29 0.89", "Na -1.08 -1.25 -0.77", "O 1.15 -1.18 -0.62", "O -0.63 -0.07 1.17", "O 1.97 -0.23 0.09", "O -0.22 1.39 -0.84", "O -0.26 2.58 2.29"], "next_state_found": {"method": "HSE06", "higher_by_eV": {"HSE06": 1.06}, "net_spin_μB": 3, "structure": "One Mg lies 0.58 Å from a 4-fold site of Si, with 4 O at 1.81 to 2.05 Å. One Na lies between the sites, with 6 O at 2.21 to 2.52 Å and 2 Si at 2.81 to 2.85 Å. Those two atoms are 3.43 Å apart. Its largest moments, in μB, are 0.90 on O, 0.85 on O and 0.82 on O."}}, {"method": "HSE06", "charge": 1, "stable_for_fermi_levels_eV": [0.36, 1.78], "net_spin_μB": 0, "structure": "One Mg lies between the sites, with 4 O at 1.86 to 2.16 Å. One Na lies between the sites, with 7 O at 2.28 to 2.79 Å and 1 Si at 2.88 Å. A 4-fold site of Si is empty, 1.51 Å from the Mg and 1.83 Å from the Na. Those two atoms are 2.99 Å apart. Of the host's other atoms, these have drawn together: O–O from 2.65 to 1.44 Å.", "energy_eV": {"HSE06": -2772.535}, "of_which_Kumagai_Oba_correction_eV": 0.411, "nearest_atoms": ["Mg 0.57 1.05 0.83", "Na -1.05 -0.90 -0.76", "O 1.19 -1.30 -0.55", "O 2.03 -0.34 0.12", "O -0.20 1.30 -0.83", "O -0.48 -0.40 1.48", "O -0.17 2.44 2.30"], "next_state_found": {"method": "HSE06", "higher_by_eV": {"HSE06": 0.16}, "net_spin_μB": 0, "structure": "One Mg lies between the sites, with 6 O at 1.89 to 2.44 Å. One Na lies between the sites, with 6 O at 2.23 to 2.74 Å. A 4-fold site of Si is empty, 1.67 Å from the Mg and 1.58 Å from the Na. Those two atoms are 2.95 Å apart. Of the host's other atoms, these have drawn together: O–O from 2.65 to 1.44 Å."}}, {"method": "HSE06", "charge": 0, "stable_for_fermi_levels_eV": [1.78, 2.21], "net_spin_μB": 1, "structure": "One Na lies between the sites, with 6 O at 2.18 to 2.47 Å, 1 Mg at 2.74 Å and 1 Si at 2.82 Å. One Mg lies 0.46 Å from a 4-fold site of Si, with 4 O at 1.82 to 1.97 Å. Those two atoms are 2.74 Å apart. Its largest moments, in μB, are 0.52 on O and 0.43 on O.", "energy_eV": {"HSE06": -2770.754}, "of_which_Kumagai_Oba_correction_eV": 0, "nearest_atoms": ["Na 0.66 -0.73 0.96", "Mg -0.66 0.73 -0.96", "O -1.47 1.58 -2.35", "O -1.28 -0.77 -0.04", "O 0.20 1.62 0.52", "O 1.27 0.38 -1.16", "O 2.55 -0.04 1.87"], "next_state_found": {"method": "HSE06", "higher_by_eV": {"HSE06": 0.04}, "net_spin_μB": 1, "structure": "One Na lies between the sites, with 4 O at 2.16 to 2.26 Å. One Mg lies 0.44 Å from a 4-fold site of Si, with 4 O at 1.83 to 1.97 Å. Those two atoms are 2.80 Å apart. Its largest moments, in μB, are 0.86 on O."}}, {"method": "HSE06", "charge": -1, "stable_for_fermi_levels_eV": [2.21, 7.78], "net_spin_μB": 0, "structure": "One Na lies between the sites, with 7 O at 2.13 to 2.74 Å and 1 Mg at 2.62 Å. One Mg lies 0.44 Å from a 4-fold site of Si, with 4 O at 1.84 to 1.94 Å and 1 Na at 2.62 Å. Those two atoms are 2.62 Å apart.", "energy_eV": {"HSE06": -2768.548}, "of_which_Kumagai_Oba_correction_eV": 0.296, "nearest_atoms": ["Na 0.01 1.21 -0.49", "Mg -0.01 -1.21 0.49", "O -0.58 -2.85 1.11", "O 1.71 -0.92 -0.18", "O -1.11 -0.54 -0.95", "O -0.13 0.35 1.63"], "next_state_found": {"method": "HSE06", "higher_by_eV": {"HSE06": 0.02}, "net_spin_μB": 0, "structure": "One Mg lies 0.32 Å from a 4-fold site of Si, with 4 O at 1.84 to 1.93 Å and 1 Na at 2.55 Å. One Na lies between the sites, with 6 O at 2.18 to 2.46 Å, 1 Mg at 2.55 Å and 2 Si at 2.80 to 2.81 Å. Those two atoms are 2.55 Å apart."}}, {"method": "HSE06", "charge": -2, "stable_for_fermi_levels_eV": null, "net_spin_μB": 1, "structure": "One Na lies between the sites, with 6 O at 2.14 to 2.47 Å and 1 Mg at 2.68 Å. One Mg lies 0.48 Å from a 4-fold site of Si, with 4 O at 1.84 to 1.93 Å. Those two atoms are 2.68 Å apart. Its largest moments, in μB, are 0.48 on Si, 0.16 on O and 0.14 on O.", "energy_eV": {"HSE06": -2759.738}, "of_which_Kumagai_Oba_correction_eV": 1.165}, {"method": "HSE06", "charge": -3, "stable_for_fermi_levels_eV": null, "net_spin_μB": 0, "structure": "One Si lies between the sites, with 3 O at 1.64 to 1.71 Å. One Na lies between the sites, with 5 O at 2.10 to 2.75 Å. One Mg lies on a 4-fold site of Si, with 4 O at 1.84 to 1.90 Å. A 4-fold site of Si is empty, 1.72 Å from the Si, 1.73 Å from the Na and 4.38 Å from the Mg.", "energy_eV": {"HSE06": -2752.292}, "of_which_Kumagai_Oba_correction_eV": 2.506}], "search": {"charges_tried": [-3, -2, -1, 0, 1, 2, 3], "r2SCAN_relaxations_in_the_small_cell": 487, "r2SCAN_relaxations_in_the_main_cell": 64, "HSE06_relaxations": 36}, "host_crystal": {"lattice": "relaxed in r²SCAN", "primitive_cell_Å": ["4.9208 0.0000 0.0000", "-2.4604 4.2615 0.0000", "0.0000 0.0000 5.4165"], "atoms_Å": ["Si 2.3079 0.0000 3.6110", "Si -1.1539 1.9987 1.8055", "Si 1.3064 2.2628 0.0000", "O -1.0889 3.1153 2.9720", "O 0.3069 1.7608 1.1665", "O 0.7820 3.6469 4.7775", "O 3.2424 0.6146 2.4444", "O 1.3715 1.1462 4.2499", "O 2.7673 2.5007 0.6389"], "static_permittivity_in_r2SCAN_xx_yy_zz": [4.4, 4.4, 4.6], "supercells": {"small": {"atoms": 72, "nearest_image_Å": 10.1}, "main": {"atoms": 144, "nearest_image_Å": 13, "matrix": [[-2, 1, 0], [-2, -3, 0], [2, 1, 2]], "k_point": [0.23, -0.23, -0.25]}, "large": {"atoms": 288, "nearest_image_Å": 16.9}}}, "notes_on_the_results": {"notes_with_values_in_HSE06_unless_they_name_another_method": ["Mg_Si–Na_i(+2) has more bonds between the host's anions than at -1, so its further holes may be held by the rearranged host as much as by the defect.", "Mg_Si–Na_i(+1) has more bonds between the host's anions than at -1, so its further holes may be held by the rearranged host as much as by the defect.", "Mg_Si–Na_i(-3) has more of the host's atoms off their sites than at -1, so its further carriers may be held by the rearranged host as much as by the defect.", "Mg_Si–Na_i(-3) has a charge correction of 2.5 eV, so its energy is less sure.", "Mg_Si–Na_i(-3) fits a point charge poorly, so its correction may be off by 0.2 eV, by a rough estimate.", "Mg_Si(+1) has more of the host's atoms off their sites than at -2, so its further carriers may be held by the rearranged host as much as by the defect.", "Mg_Si(+1) wasn't searched in full, and its shape wasn't carried to further charges or to pairs, so a pair's binding against it may be too weak.", "Mg_Si(0) has more of the host's atoms off their sites than at -2, so its further carriers may be held by the rearranged host as much as by the defect.", "Mg_Si(+2) has a state in which atoms of the host have joined or left their sites to take the further holes, which isn't counted. It would lie under the less positive charges for a Fermi level below 1.37 eV.", "Na_i(-1) has more of the host's atoms off their sites than at +1, so its further carriers may be held by the rearranged host as much as by the defect."]}, "run_times": ["search of many r²SCAN relaxations, four at a time, in the small cell, 11 runs (72 to 73 atoms): 774 to 2,019 s each on 16 vCPUs (AMD EPYC).", "r²SCAN relaxation, in the main cell, 65 runs: 29 to 363 s each on 8 vCPUs (AMD EPYC, Intel Xeon).", "HSE06 band edges, in the primitive cell (9 atoms): 14 s on 32 vCPUs (AMD EPYC).", "r²SCAN band edges, in the primitive cell, 2 runs (9 atoms): 5 to 16 s each on 32 vCPUs (AMD EPYC).", "HSE06 relaxation, in the main cell, 37 runs: 5 to 22 s each on one H100.", "r²SCAN relaxation, in the large cell: 27 s on 32 vCPUs (AMD EPYC).", "r²SCAN relaxation, in the large cell, 3 runs: 6 to 12 s each on one H100.", "r²SCAN relaxation, in the large cell: 276 s on 16 vCPUs (AMD EPYC).", "PBE0 relaxation, in the main cell, 5 runs: 5 to 10 s each on one H100.", "PBE0 band edges, in the primitive cell (9 atoms): 12 s on 32 vCPUs (AMD EPYC)."]}